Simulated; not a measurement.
{"fragment": "Si2Cl6", "formula": "Si2Cl6", "covered_by": "CH2CHCH2*, 6 in the cell, or 5.2 a nm²", "face": "NiSi₂(111)", "about": "Part of a network of reactions for the thermal atomic layer deposition of NiSi2 on itself. The slab was cut from the crystal at rev-vdW-DF2's lattice (a = 5.437 Å), and is 10.9 Å thick, with its lowest 50% of atoms held and Si outermost. In rev-vdW-DF2 it had the lowest surface energy of 18 endings of 9 low-index faces that aren't polar, each in its smallest cell, at chemical potentials midway between those of the film's equilibria with its two neighbouring solids. In rev-vdW-DF2's tests of this slab with Cl, CO and an adatom, a finer k-mesh than the energies' moved an energy of adsorption by up to 0.02 eV (2.5%), a wider cell (where the site was the same) by 0.009 eV (1.1%), and more held layers by 0.01 eV (1.2%), where the percentages are of those energies' mean size.", "method": "Plane-wave PAW DFT in our DFT code. rev-vdW-DF2 made the structures and vibrations, from starts that learned potentials proposed, and r²SCAN+rVV10, optB88-vdW and RPBE are single points on those structures. optB88-vdW is close kin to rev-vdW-DF2, so their agreement shows little. RPBE has no dispersion, so it binds large fragments too weakly, to the slab and to each other. A star marks what is adsorbed. Energies are electronic, with no zero-point energy unless they say so. PET-MAD ran with D3 dispersion. The slab is Ni36Si72, with its lowest 54 atoms held, in a cell of 1.15 nm² by 35 Å, with a dipole correction. Its k-mesh is 2×2 shifted for structures and 3×3 shifted for energies, which are extrapolated from a Gaussian smearing of 0.2 eV. Each energy had a search for lower electronic states. rev-vdW-DF2's also tested for a magnet, and the other methods have spin only where it found one. In a bond or a structure the slab's atoms are marked (s) and the layer's (l), and z is from the slab's highest atom under the layer alone. Atoms count as bonded within 1.22 times the sum of their covalent radii plus 0.1 Å, and hollows of different stacking aren't told apart. Wavenumbers are with the slab held still, so by the reduced mass the stretch of a bond to one of its atoms is too low, by up to about half where that atom is much the lighter. The layer is held still too, so the stretch of a heavy atom's bond to one of its light atoms can be several times too low. The layer's copies are spectators, and whatever the equation names is added to them. Every structure has that same count, which stay whole on the slab but are arranged anew, and its energy is taken against the layer alone, as its own search arranged it, which needn't be the lowest way. What is added can squeeze the spectators into the rest of a small cell, which can cost more than on a wide face at this coverage. Only a metal atom that is added, bare or in a complex, may bond to spectators, and not if one of its ligands is their like. Any other bond to one counts as another species, and so as another step. Whether such a layer would form, or last at a process's temperature, isn't tested here.", "the_layer_alone_in_rev-vdW-DF2": {"copies_by_their_bonds": {"C to 1 Si": 4, "C to 1 Si (×3)": 2}, "it_rebuilds_the_face": "It moves atoms of the slab by up to about 0.9 Å."}, "known_errors": ["Against 9 binding energies of H, O and small molecules on Ru, Rh and Ir, derived from measurements, the mean absolute error was 0.33 eV (29% of the mean size) in rev-vdW-DF2, 0.49 (43%) in r²SCAN+rVV10, 0.33 (29%) in optB88-vdW and 0.29 (25%) in RPBE. In rev-vdW-DF2, all of them were too strong. RPBE's error is mostly that of NH₃ and two alkanes, which it binds too weakly or not at all. In rev-vdW-DF2, 7 differences between them of over 0.2 eV (0.61 on average) were 25% off, and 100% had the right sign. So rev-vdW-DF2 missed our pass mark (0.2 eV and 25%, with differences under 50% off and 85% right in sign). Trends between faces are barely tested. No measured case had a halogen, a precursor or a large ligand, or was on Mo or a compound.", "That check is of clean faces. Among spectators only two values were checked, water's binding among O on Ru and CO's barrier to burning among O on Rh (with 0.44 of a layer, against the measured 0.5), and the mean absolute error was 0.18 eV (20% of the mean size) in rev-vdW-DF2, 0.33 (37%) in r²SCAN+rVV10, 0.18 (21%) in optB88-vdW and 0.27 (30%) in RPBE. These are too few for a pass.", "A lower arrangement may exist. A fragment that is no step's reactant has seldom had such a start.", "Of 161 random states and tops on covered faces, a search twice as long from another seed found one lower by over 0.1 eV for 29 (18%), by 1.12 eV at most, and only a higher one for 25. It found one for 1 of the 2 that had none.", "In 14 random cases with no spin in the narrower cells, VASP's r²SCAN+rVV10 gave the saddles' heights over their two ends within 0.008 eV of this program's on average (1.0% of their mean size), and 0.04 eV at worst."], "search": "The learned potential PET-MAD relaxed 112 starts, and then 96 changes to the lowest. The starts brought the free molecule down onto the layer or into a hole in it, or took its poses from the clean face, so a lower form may lie behind a barrier. Some were set aside, as one of the slab's atoms left its site (3 starts); two spectators came within bonding distance (2 starts); a spectator rose out of contact with the slab (1 start). Another learned potential relaxed the lowest again. DFT relaxed 6 of the proposed structures.", "reaction": "Si2Cl6(g) → Si2Cl6*", "its_energy_eV": {"covered": {"rev-vdW-DF2": -0.62, "r²SCAN+rVV10": -0.65, "optB88-vdW": -0.89, "RPBE": 0.45, "range": "1.34 eV, 205% of their mean size (0.27 eV without RPBE)", "signs": "differ, but only by RPBE's"}, "clean": {"rev-vdW-DF2": -0.49, "r²SCAN+rVV10": -0.51, "optB88-vdW": -0.65, "RPBE": 0.38}}, "rise_from_the_clean_face_eV": {"rev-vdW-DF2": -0.12, "r²SCAN+rVV10": -0.14, "optB88-vdW": -0.23, "RPBE": 0.07, "range": "0.30 eV, 214% of their mean size (0.11 eV without RPBE)", "signs": "differ, but only by RPBE's"}, "in_rev-vdW-DF2": {"bonded": "it lies clear of the slab", "bonded_on_the_clean_face": "no bond to the slab", "bonds_to_the_slab_Å": "none, and the nearest contact is 4.86 Å", "own_bonds_Å": {"Cl1–Si2": 2.05, "Si2–Cl3": 2.05, "Si2–Cl4": 2.05, "Si2–Si5": 2.37, "Si5–Cl6": 2.05, "Si5–Cl7": 2.05, "Si5–Cl8": 2.05}, "bader_charge_e": -0.01, "bader_charges_e": {"Cl1": -0.72, "Si2": 2.14, "Cl3": -0.72, "Cl4": -0.72, "Si5": 2.15, "Cl6": -0.72, "Cl7": -0.72, "Cl8": -0.72}, "work_function_eV": {"the_layer_alone": 3.99, "with_it": 3.99}, "wavenumbers_cm-1": "17 18 21 30 34 36 40 78 80 115 117 129 165 168 197 200 228 327 432 561 563 568 581 584", "to_the_nearest_spectators_Å": ["Cl7–H(l) 2.88", "Cl4–H(l) 3.06", "Cl3–H(l) 3.11"], "structure_Å": "Cl1 0.00 0.00 7.30; Si2 0.32 -0.78 5.43; Cl3 -1.19 -0.15 4.20; Cl4 2.11 -0.09 4.72; Si5 0.38 -3.14 5.56; Cl6 0.46 -3.71 7.52; Cl7 2.04 -3.87 4.60; Cl8 -1.30 -3.94 4.70; H(l) 0.69 -2.82 2.28; H(l) 2.52 -1.65 2.12; H(l) -2.46 1.39 1.81"}, "notes_on_the_results": {"doubts": ["Si2Cl6*, with the layer, moves an atom of the slab by about 0.92 Å, so it doesn't simply lie on the face as that was cut."]}, "run_times": ["a search for a fragment's layers with the learned potential PET-MAD (196 atoms): 9,263 s on 16 vCPUs (AMD EPYC).", "anneals by molecular dynamics, and relaxations with a learned potential, and not DFT (156 atoms): 119 s on one shared H100.", "relaxations with a learned potential, and not DFT, 2 runs (156 to 164 atoms): 1 s each on one shared H100.", "rev-vdW-DF2 relaxation of a slab in our DFT code, 10 runs (156 to 164 atoms): 159 to 1,642 s each on 16 vCPUs (AMD EPYC, Intel Xeon).", "rev-vdW-DF2 single point on a slab in our DFT code, with a search for lower electronic states, 4 runs (156 to 164 atoms): 62 to 880 s each on 16 vCPUs (AMD EPYC, Intel Xeon).", "a search for a fragment's poses with the learned potential PET-MAD (116 atoms): 543 s on 16 vCPUs (Intel Xeon).", "a search for a fragment's poses among spectators with the learned potential PET-MAD (164 atoms): 2,414 s on 16 vCPUs (Intel Xeon).", "r²SCAN+rVV10 single point on a slab in our DFT code, with a search for lower electronic states, 2 runs (156 to 164 atoms): 368 to 423 s each on 16 vCPUs (AMD EPYC, Intel Xeon).", "optB88-vdW single point on a slab in our DFT code, with a search for lower electronic states, 2 runs (156 to 164 atoms): 171 to 191 s each on 16 vCPUs (Intel Xeon).", "RPBE single point on a slab in our DFT code, with a search for lower electronic states, 2 runs (156 to 164 atoms): 89 to 127 s each on 16 vCPUs (AMD EPYC, Intel Xeon).", "rev-vdW-DF2 force constants of an adsorbate by finite differences in our DFT code, 2 runs (164 atoms): 706 to 868 s each on 16 vCPUs (AMD EPYC, Intel Xeon)."]}